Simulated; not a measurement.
{"material": "amorphous SiO₂/largely crystalline HfO₂ with an oxide layer of 75% V and 25% Sc", "family": "dipole layers between amorphous silica and largely crystalline hafnia", "design": {"dopant": "V", "codopant": "Sc", "share": 25}, "added_cations_1e14_per_cm2": {"Sc": 1.81, "V": 5.44}, "method": "Learned potentials made this structure. NEP89 quenched the two films, and PET-MAD relaxed them, and then, with every mass set to 25 u, melted the middle of the stack at 5000 K, held it at 3200 K for 4.5 ps, cooled it to 1400 K in 9 ps and then to 100 K, and relaxed it. r²SCAN at 500 eV (PAW, Γ point, dipole correction) then relaxed it for up to 12 steps, towards 0.12 eV/Å. Atoms tagged 0 stayed where the potentials put them, and those tagged 2 moved as one body. The undoped stacks' and crystalline oxides' values were calculated beforehand in the DFT code, with the same PAW files. A threshold shift is the vacuum step of a blank, which is the same stack with a layer of HfO₂, less this stack's.", "check_against_measurements": "This method missed its check: for six elements, differences between mean shifts were 0.32 V off, where 0.25 was allowed and predicting no change gives 0.44. That supports a large change's direction, and not its size. The other quantities are unchecked. Measured with Sc alone, in other stacks: −0.05 V for a whole film of its oxide, with fixed charge taken out (Adachi et al., ECS Transactions 11(4), 157, 2007). No measured shift was compared for V.", "limits": "There is no silicon channel, gate metal or fixed charge, and the layer was put at the interface by hand. The potentials have no explicit long-range electrostatics. PET-MAD's energies favour large dipoles more than r²SCAN's do, so it probably exaggerates differences between layers. The slab's free faces can set its gap. The melt's height is fixed by an assumed volume for each oxide, which the added thickness mostly repeats.", "note": "This is one small glass. Its step scatters from glass to glass by 0.6 to 1.2 V, depending on the layer, so only the mean of many is a prediction. A state's shares are as the DFT code divides it among the atoms, and another division would give other shares.", "zero_of_the_shifts": "The blank only adds HfO₂ to HfO₂, which should shift nothing, yet its vacuum step lies 0.26 ± 0.05 V from that of the stack with no layer, for an unknown cause. So the zero of these shifts is unsure by about that much, and those from the blank were mostly more negative than the measured ones. This layer's mean shift is negative from the blank and positive from the stack with no layer, so the calculation doesn't show which way it moves a threshold.", "threshold_shift_of_all_cells_V": {"mean": -0.127, "standard_error": 0.072, "cells": 121, "mean_from_the_stack_with_no_layer": 0.141}, "r2SCAN": {"vacuum_step_hafnia_less_silica_eV": -0.382, "slab_gap_eV": 1.945, "highest_filled_state_shares": {"O": 0.95, "Si": 0.0, "Hf": 0.05, "Sc": 0.0, "V": 0.0}, "lowest_empty_state_shares": {"O": 0.27, "Si": 0.01, "Hf": 0.0, "Sc": 0.01, "V": 0.71}, "threshold_shift_V": -0.987, "largest_force_left_eV_per_angstrom": 0.11, "dopants": {"Sc": {"effective_coordination_number": 4.11, "oxygen_bond_angstrom": 2.036, "share_of_its_oxygens_on_Si": 0.0, "share_of_its_oxygens_on_Hf": 0.33}, "V": {"effective_coordination_number": 3.77, "oxygen_bond_angstrom": 1.712, "share_of_its_oxygens_on_Si": 0.35, "share_of_its_oxygens_on_Hf": 0.26}}, "Si_O_Si_bridges": 44, "oxygens_on_one_Si": 8, "O_O_bonds": 0}, "structure_from_the_learned_potentials": {"cell_angstrom": [10.5, 10.5, 30.0], "elements": "O O Si O O O O Si Si O O Si O O O Si O O Si Si Si O O Si O O O Si O O Si Si O O O O O Si Si O O O Si Si O O Si O O Si O O O O O O O O O Si O Si Si O O O O Si Si O O Si Hf O O O Hf Hf O O O Hf O Hf O Hf Hf O O Hf Hf O O O O Hf O O O O Hf Hf O Hf Hf O O O O O O O O O Hf Hf Hf Hf O O O O O Hf O O Hf O O O O Hf O O O Hf Hf O O O Hf O O O Sc O V O O V O O Sc O O O O O O O O O O O O V V V V O", "tags": "10001011101011000110110111110011001110110101000100010101111001010000100011221212111121222222212221121212211211221112122212211111111212221122122111111111111111111111111111", "positions_angstrom": [[3.653, 0.324, 15.832], [0.514, 7.755, 8.265], [7.578, 5.099, 6.304], [5.448, 2.96, 7.658], [9.978, 9.26, 10.759], [6.96, 9.418, 6.086], [7.386, 4.759, 10.694], [5.694, 2.516, 13.75], [3.463, 0.042, 9.657], [1.35, 4.02, 5.719], [8.61, 0.148, 15.35], [0.034, 3.964, 6.704], [1.052, 2.654, 10.73], [4.449, 9.79, 13.188], [3.249, 5.728, 5.95], [6.077, 6.374, 8.557], [7.47, 6.648, 5.73], [9.608, 6.108, 9.697], [9.126, 0.08, 10.34], [3.808, 7.034, 6.714], [5.942, 4.119, 11.202], [9.34, 1.298, 11.437], [5.039, 7.69, 5.885], [7.008, 0.014, 15.133], [9.658, 4.317, 11.686], [7.628, 9.953, 10.482], [5.635, 0.815, 11.2], [5.013, 6.719, 11.5], [6.71, 7.757, 7.99], [0.316, 5.029, 7.895], [6.186, 10.412, 9.926], [4.358, 0.566, 12.211], [4.504, 6.445, 8.088], [2.979, 3.756, 7.79], [6.585, 1.25, 14.201], [3.077, 0.324, 11.226], [5.611, 3.518, 15.023], [4.164, 3.02, 8.615], [8.808, 5.529, 10.973], [8.788, 6.898, 11.891], [4.05, 3.232, 5.467], [1.754, 5.977, 9.947], [5.555, 2.891, 6.051], [9.899, 8.118, 11.938], [9.461, 0.794, 8.898], [3.743, 1.508, 9.023], [9.966, 0.881, 7.368], [4.808, 9.58, 9.641], [0.534, 10.145, 7.056], [2.902, 4.169, 6.199], [2.411, 9.718, 8.795], [5.889, 6.704, 10.134], [6.595, 4.036, 5.539], [4.244, 1.872, 13.214], [0.008, 2.388, 7.091], [7.359, 2.511, 16.984], [5.742, 7.64, 12.582], [3.46, 7.169, 11.428], [0.886, 7.498, 11.923], [0.559, 6.25, 8.906], [9.084, 4.483, 6.138], [5.306, 8.568, 13.823], [1.488, 8.949, 7.709], [4.923, 3.659, 9.981], [8.576, 0.774, 6.558], [6.12, 1.372, 5.876], [6.996, 5.216, 7.839], [7.029, 0.372, 6.812], [2.018, 6.449, 11.489], [2.605, 8.134, 6.823], [6.599, 0.377, 8.437], [6.583, 7.89, 6.366], [1.774, 2.226, 18.952], [3.121, 9.218, 20.805], [6.664, 5.556, 24.525], [1.746, 0.308, 22.719], [4.499, 3.777, 20.38], [2.856, 9.055, 23.001], [5.951, 0.304, 18.88], [9.522, 3.807, 22.521], [2.524, 3.706, 14.848], [1.963, 5.562, 19.184], [4.724, 2.215, 17.168], [9.804, 3.878, 20.396], [4.222, 2.058, 24.49], [1.94, 9.034, 19.086], [0.27, 0.305, 24.106], [4.276, 0.309, 22.525], [9.471, 2.058, 24.481], [2.859, 2.058, 23.01], [8.106, 5.556, 22.997], [9.469, 5.561, 24.477], [6.666, 9.051, 24.526], [5.692, 9.086, 20.71], [1.413, 2.056, 24.533], [5.521, 0.303, 24.11], [4.273, 3.805, 22.526], [0.415, 8.936, 20.501], [0.621, 7.157, 18.534], [6.992, 3.804, 22.718], [4.613, 7.301, 20.435], [5.52, 7.303, 24.104], [9.64, 8.9, 13.333], [5.52, 3.804, 24.111], [8.108, 2.055, 23.003], [8.355, 3.846, 19.032], [8.376, 5.631, 20.827], [1.743, 3.806, 22.72], [5.715, 2.103, 20.606], [5.678, 5.51, 20.527], [9.52, 7.305, 22.514], [6.992, 0.305, 22.716], [0.374, 2.127, 20.516], [5.863, 3.785, 18.678], [7.146, 9.063, 19.272], [0.268, 3.806, 24.109], [7.127, 5.616, 19.076], [2.856, 5.558, 23.004], [1.412, 5.559, 24.527], [9.524, 0.31, 22.518], [3.154, 3.866, 18.899], [4.27, 7.304, 22.52], [6.665, 2.052, 24.53], [4.539, 0.346, 20.429], [2.482, 8.746, 17.037], [3.147, 1.996, 20.744], [9.887, 0.302, 20.373], [8.405, 2.028, 20.876], [2.43, 6.119, 16.877], [0.893, 0.288, 18.943], [3.469, 0.19, 18.613], [0.268, 7.306, 24.101], [8.39, 9.016, 20.86], [1.739, 7.306, 22.709], [4.223, 9.054, 24.476], [8.106, 9.055, 22.996], [7.244, 2.045, 19.216], [0.643, 3.958, 18.785], [6.99, 7.305, 22.708], [1.414, 9.053, 24.526], [9.768, 7.268, 20.333], [9.472, 9.057, 24.471], [4.221, 5.559, 24.481], [3.16, 5.485, 20.896], [2.13, 1.597, 15.288], [1.953, 5.219, 12.563], [9.947, 9.61, 14.904], [6.903, 5.163, 16.935], [6.724, 9.12, 14.368], [6.19, 3.643, 16.776], [1.691, 7.528, 14.913], [1.646, 2.037, 16.991], [0.44, 6.694, 16.449], [3.145, 7.293, 19.136], [0.593, 2.742, 13.445], [0.808, 0.058, 14.857], [4.47, 7.819, 15.002], [6.372, 3.111, 12.398], [5.945, 7.397, 18.845], [0.463, 5.628, 20.636], [8.454, 0.29, 18.943], [8.407, 7.334, 18.827], [6.174, 10.4, 16.508], [0.277, 5.19, 14.988], [5.055, 5.198, 12.02], [1.304, 4.33, 13.967], [2.96, 7.54, 15.968], [4.616, 0.582, 17.175], [10.378, 2.704, 11.772], [9.961, 8.403, 16.072]]}, "structure_after_r2SCAN": {"cell_angstrom": [10.5, 10.5, 30.0], "elements": "O O Si O O O O Si Si O O Si O O O Si O O Si Si Si O O Si O O O Si O O Si Si O O O O O Si Si O O O Si Si O O Si O O Si O O O O O O O O O Si O Si Si O O O O Si Si O O Si Hf O O O Hf Hf O O O Hf O Hf O Hf Hf O O Hf Hf O O O O Hf O O O O Hf Hf O Hf Hf O O O O O O O O O Hf Hf Hf Hf O O O O O Hf O O Hf O O O O Hf O O O Hf Hf O O O Hf O O O Sc O V O O V O O Sc O O O O O O O O O O O O V V V V O", "tags": "10001011101011000110110111110011001110110101000100010101111001010000100011221212111121222222212221121212211211221112122212211111111212221122122111111111111111111111111111", "positions_angstrom": [[4.1, 0.417, 15.614], [0.514, 7.755, 8.265], [7.578, 5.099, 6.304], [5.448, 2.96, 7.658], [9.995, 9.236, 10.682], [6.96, 9.418, 6.086], [7.432, 4.806, 10.64], [5.878, 2.571, 13.639], [3.472, 0.039, 9.664], [1.35, 4.02, 5.719], [8.952, 0.284, 15.079], [0.034, 3.964, 6.704], [1.008, 2.723, 10.581], [4.64, 9.805, 13.092], [3.249, 5.728, 5.95], [6.077, 6.374, 8.557], [7.47, 6.648, 5.73], [9.659, 6.091, 9.733], [9.149, 0.076, 10.34], [3.808, 7.034, 6.714], [5.988, 4.155, 11.13], [9.421, 1.266, 11.452], [5.039, 7.69, 5.885], [7.348, 0.084, 14.911], [9.645, 4.288, 11.734], [7.646, 9.963, 10.486], [5.667, 0.883, 11.121], [5.088, 6.727, 11.488], [6.71, 7.757, 7.99], [0.316, 5.029, 7.895], [6.206, 10.41, 9.917], [4.447, 0.599, 12.174], [4.504, 6.445, 8.088], [2.979, 3.756, 7.79], [6.802, 1.329, 14.057], [3.124, 0.345, 11.241], [5.896, 3.677, 14.804], [4.164, 3.02, 8.615], [8.849, 5.53, 11.008], [8.88, 6.9, 11.918], [4.05, 3.232, 5.467], [1.843, 5.999, 9.839], [5.555, 2.891, 6.051], [9.996, 8.115, 11.877], [9.461, 0.794, 8.898], [3.743, 1.508, 9.023], [9.966, 0.881, 7.368], [4.821, 9.577, 9.655], [0.534, 10.145, 7.056], [2.902, 4.169, 6.199], [2.411, 9.718, 8.795], [5.927, 6.688, 10.112], [6.595, 4.036, 5.539], [4.382, 1.9, 13.198], [0.008, 2.388, 7.091], [7.804, 2.679, 16.652], [5.918, 7.66, 12.464], [3.554, 7.207, 11.382], [0.976, 7.503, 11.786], [0.559, 6.25, 8.906], [9.084, 4.483, 6.138], [5.595, 8.637, 13.694], [1.488, 8.949, 7.709], [4.923, 3.709, 9.944], [8.576, 0.774, 6.558], [6.12, 1.372, 5.876], [6.996, 5.216, 7.839], [7.029, 0.372, 6.812], [2.121, 6.472, 11.376], [2.605, 8.134, 6.823], [6.599, 0.377, 8.437], [6.583, 7.89, 6.366], [2.26, 2.44, 18.659], [3.637, 9.418, 20.502], [7.193, 5.777, 24.204], [2.274, 0.529, 22.398], [4.999, 3.994, 20.073], [3.385, 9.276, 22.68], [6.422, 0.544, 18.587], [10.051, 4.028, 22.2], [2.799, 3.813, 14.643], [2.453, 5.763, 18.902], [5.191, 2.348, 16.901], [10.294, 4.093, 20.073], [4.751, 2.279, 24.168], [2.405, 9.237, 18.83], [0.799, 0.526, 23.785], [4.804, 0.53, 22.204], [10.0, 2.279, 24.16], [3.388, 2.279, 22.689], [8.635, 5.777, 22.676], [9.998, 5.782, 24.156], [7.195, 9.272, 24.205], [6.204, 9.297, 20.378], [1.942, 2.277, 24.212], [6.05, 0.524, 23.789], [4.802, 4.026, 22.205], [0.912, 9.144, 20.231], [1.068, 7.364, 18.285], [7.521, 4.025, 22.397], [5.108, 7.517, 20.106], [6.048, 7.524, 23.783], [9.877, 8.932, 13.26], [6.049, 4.025, 23.79], [8.637, 2.276, 22.682], [8.832, 4.061, 18.701], [8.879, 5.846, 20.492], [2.272, 4.027, 22.399], [6.229, 2.336, 20.305], [6.188, 5.721, 20.191], [10.049, 7.526, 22.193], [7.521, 0.526, 22.395], [0.875, 2.348, 20.199], [6.324, 3.988, 18.346], [7.624, 9.276, 18.926], [0.796, 4.027, 23.788], [7.618, 5.837, 18.745], [3.385, 5.779, 22.682], [1.941, 5.78, 24.206], [10.053, 0.531, 22.198], [3.638, 4.072, 18.596], [4.799, 7.524, 22.198], [7.194, 2.273, 24.209], [5.045, 0.564, 20.141], [2.833, 8.911, 16.755], [3.655, 2.207, 20.428], [10.366, 0.515, 20.055], [8.92, 2.244, 20.541], [2.756, 6.239, 16.666], [1.371, 0.488, 18.657], [3.931, 0.375, 18.346], [0.796, 7.526, 23.78], [8.891, 9.234, 20.513], [2.268, 7.527, 22.388], [4.751, 9.275, 24.155], [8.635, 9.276, 22.674], [7.736, 2.255, 18.899], [1.12, 4.181, 18.455], [7.519, 7.526, 22.387], [1.943, 9.274, 24.205], [10.25, 7.478, 20.029], [10.0, 9.278, 24.15], [4.75, 5.78, 24.16], [3.686, 5.71, 20.574], [2.563, 1.652, 15.03], [2.068, 5.215, 12.392], [10.302, 9.722, 14.757], [7.387, 5.34, 16.598], [7.043, 9.228, 14.083], [6.639, 3.828, 16.503], [2.001, 7.61, 14.7], [2.112, 2.166, 16.711], [0.74, 6.802, 16.294], [3.627, 7.505, 18.811], [0.799, 2.767, 13.312], [1.188, 0.124, 14.646], [4.848, 7.864, 14.902], [6.47, 3.088, 12.227], [6.421, 7.611, 18.508], [0.964, 5.832, 20.348], [8.933, 0.511, 18.612], [8.89, 7.526, 18.49], [6.604, 10.387, 16.32], [0.527, 5.256, 14.881], [5.127, 5.208, 12.011], [1.504, 4.364, 13.844], [3.275, 7.652, 15.753], [5.076, 0.721, 16.946], [10.437, 2.706, 11.736], [10.308, 8.552, 15.956]]}, "run_times": ["melt and quench of 2 cells with the learned potential PET-MAD, 64 runs (170 atoms): 3,135 to 6,532 s each on 4 vCPUs (AMD EPYC).", "r²SCAN relaxation, 127 runs (170 atoms): 95 to 1,466 s each on 16 vCPUs (AMD EPYC, Intel Xeon).", "HSE06 single point, 4 runs (170 atoms): 606 to 835 s each on 16 vCPUs (AMD EPYC)."]}